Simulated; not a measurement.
{"formula": "CaAu2GeSe4", "space_group": "I222", "property": "orbital make-up of the electronic states", "method": {"name": "r²SCAN+rVV10, with Löwdin's projections of the states", "program": "our DFT code", "known_error": "In our tests on 61 crystals, our DFT code and VASP agreed within 0.05 eV on a centre and 1 point on a share nine times in ten, but another choice of orbitals often changes a share by 10 to 60% of itself, and typically moves a centre by 0.1 eV, or by 0.3 for an early metal's d and 0.7 for a metal's p."}, "notes": ["Our DFT code projects the states on free atoms' orbitals, made orthogonal by Löwdin's method, and our own script averages over energy, so counts and shares are approximate.", "A shell's centre is the mean energy of the middle 80% of its filled states, over all its element's atoms, and its marks are the means around their 10% and 90% points. Its count includes its share of the bonds, so a formally empty shell has one too.", "Energies are from the valence-band top, and states are counted down to −12 eV, or −17 for Ge 4s, Ge 4p and Se 4p. A shell may have gaps between its marks, so its centre is a mean and needn't be a level. Weight in a distant band can pull a mark far out, and the centre too.", "The shares of the highest filled and the lowest empty state are means over any states that are degenerate with them. Those within 0.3 eV can differ, since a flatter band nearby can outweigh that state.", "The rest of the states lies in shells that aren't named, such as most elements' outer s, or in no orbital, as between the atoms. Most metals' empty p shells aren't projected on, so their neighbours' counts and shares take in part of that weight.", "The empty d shell of Ca is projected on for the shares, and not for the counts.", "The d shell of Ca is wide enough to take in part of the neighbours' states, so its weight in the filled states can be too high.", "These states are calculated without spin–orbit coupling, which would split Au 5d and Se 4p.", "The remaining notes are on the crystal's structure and ground state.", "The gap in r²SCAN+rVV10 is typically 20 to 30% too narrow, by our tests."], "values": {"filled_shells": {"Au 5d": {"electrons_per_atom": 9.6, "centre_eV": -3.22, "lower_mark_eV": -4.8, "upper_mark_eV": -1.6}, "Ge 4s": {"electrons_per_atom": 1.3, "centre_eV": -9.92, "lower_mark_eV": -14.5, "upper_mark_eV": -6.5}, "Ge 4p": {"electrons_per_atom": 2.3, "centre_eV": null, "lower_mark_eV": null, "upper_mark_eV": -2.3}, "Se 4p": {"electrons_per_atom": 4.6, "centre_eV": -3.02, "lower_mark_eV": -5.8, "upper_mark_eV": -1.1}}, "shares_within_0.3_eV_of_the_valence_band_top_percent": {"Se 4p": 35, "Au 5d": 30, "Ge 4p": 2, "Ca 3d": 1, "the rest": 32}, "shares_within_0.3_eV_of_the_conduction_band_bottom_percent": {"Se 4p": 40, "Ge 4s": 23, "Ca 3d": 12, "Au 5d": 5, "Ge 4p": 1, "the rest": 19}, "shares_of_the_highest_filled_state_percent": {"Se 4p": 30, "Au 5d": 29, "Ge 4p": 2, "Ca 3d": 1, "the rest": 38}, "shares_of_the_lowest_empty_state_percent": {"Se 4p": 45, "Ge 4s": 29, "Ca 3d": 11, "Au 5d": 5, "the rest": 11}}, "structure": {"cell": {"a": 6.584, "b": 7.136, "c": 8.773}, "sites": [["Ca", "2a", 0, 0, 0], ["Au", "4h", 0.5, 0.2866, 0], ["Ge", "2d", 0, 0.5, 0], ["Se", "8k", 0.2004, 0.3049, 0.1622]], "relaxed_in": "r²SCAN+rVV10", "starting_structure": "a calculated one from the Alexandria database"}, "ground_state": {"method": "r²SCAN+rVV10", "program": "our DFT code", "energy_above_hull_meV_per_atom": 68, "magnetic_order": "none"}, "notes_on_the_results": {"notes": ["Part of Ge 4p lies far down, among the s bands, which pull its lower mark down to −13.4 eV, and can pull its centre too, which comes out at −6.03 eV, so neither is given as a value."]}, "run_times": {"this_property": ["Our DFT code, r²SCAN+rVV10 single point with density of states, 2 runs (8 atoms, 5×5×5 k-mesh, 12×12×12 k-mesh for the density of states): 45 to 48 s each on 16 vCPUs (AMD EPYC).", "Of these, the runs added for the analysis of the shells (methods run: r²SCAN+rVV10) used 12 vCPU-minutes.", "Of these, the runs added for the analysis of the band edges (methods run: r²SCAN+rVV10) used 13 vCPU-minutes.", "A calculation may also rest on runs that weren't added for it."]}}